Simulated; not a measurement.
{"formula": "HoAuAl", "space_group": "Pnma", "property": "Bader charges", "method": {"name": "r²SCAN, with Bader's analysis of the density", "program": "our DFT code", "known_error": "In our tests on ten compounds of lanthanides with 4f in the core, our DFT code's charge on the lanthanide was 0.03 to 0.08 e higher than VASP's, and no other element's differed by more."}, "notes": ["A Bader charge is not an oxidation state: in a salt it's usually smaller, and in an alloy it also counts how the atoms share the space.", "Our own script averages the atoms' charges, and gives any maximum of the density on a bond between two like atoms of a non-metal or metalloid to those atoms.", "Electrons between the atoms, as in an electride, count as an atom's unless the density has a maximum there.", "The values leave out spin–orbit coupling.", "The remaining notes are on the crystal's structure and ground state.", "Ho is calculated as trivalent, with its 4f electrons held in the core, so their moment and levels are left out. Its PAW file is pslibrary's, regenerated with an added f projector that was set by agreement with VASP.", "The ground state's values with spin–orbit coupling are our DFT code's without it, plus the changes that VASP finds in r²SCAN, since our DFT code can't add it with our PAW files that hold 4f electrons in the core."], "values": {"mean_charges_e": {"Ho": 1.62, "Au": -2.88, "Al": 1.25}, "mean_basin_volumes_Å3": {"Ho": 16.5, "Au": 33.6, "Al": 11.0}}, "structure": {"cell": {"a": 7.147, "b": 4.422, "c": 7.732}, "sites": [["Ho", "4c", 0.0084, 0.25, 0.1977], ["Au", "4c", 0.2858, 0.25, 0.9052], ["Al", "4c", 0.1727, 0.25, 0.5782]], "relaxed_in": "r²SCAN", "starting_structure": "a calculated one from the Materials Project"}, "ground_state": {"method": "r²SCAN", "program": "our DFT code", "energy_above_hull_meV_per_atom": 0, "magnetic_order_without_4f_moments": "none"}, "run_times": {"this_property": ["Our DFT code, r²SCAN single point with Bader charges (12 atoms, 360 k-points): 49 s on 4 vCPUs (AMD EPYC)."]}}